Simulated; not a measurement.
{"formula": "Tl3SbS3", "space_group": "R3m", "property": "self-trapping of a carrier as a small polaron", "of": {"carrier": "electron"}, "method": {"name": "r²SCAN+rVV10 supercell at one k-point, searched from several distortions in PBEsol, with the carrier's self-interaction avoided by taking its energy from an orbital of the distorted, neutral cell and its forces from a run with a twentieth of it", "program": "VASP 6.6.1, with our DFT code for the permittivities", "known_error": "In 34 cases in oxides and halides, of which only three were free holes, it agreed with measurement on whether a carrier traps itself."}, "notes": ["A starting distortion around a single atom was calculated for Tl, and for no other element.", "The values leave out spin–orbit coupling.", "The remaining notes are on the crystal's structure and ground state.", "The gap in r²SCAN+rVV10 is typically 20 to 30% too narrow, by our tests.", "With spin–orbit coupling a gap in r²SCAN+rVV10 is usually too narrow, so it needn't be nearer the real one than the gap without."], "values": {"trapping_energy_eV": 0.0}, "structure": {"cell": {"a": 9.525, "c": 7.39}, "sites": [["Tl", "9b", 0.128, 0.872, 0], ["Sb", "3a", 0, 0, 0.5694], ["S", "9b", 0.13, 0.87, 0.411]], "relaxed_in": "r²SCAN+rVV10", "starting_structure": "a calculated one from the Materials Project"}, "ground_state": {"method": "r²SCAN+rVV10", "program": "our DFT code", "energy_above_hull_meV_per_atom": 0, "magnetic_order": "none"}, "notes_on_the_results": {"notes": ["The supercell has 56 atoms, and its images lie 12.1 Å apart. In that cell, at one mean-value k-point, away from Γ, VASP relaxed three starting distortions with PBEsol, in which none bound the electron, and then the likeliest of them with r²SCAN+rVV10. In r²SCAN+rVV10, at that k-point, the undistorted cell's lowest empty orbital is 55% on Tl, 27% on S and 18% on Sb, counting only what lies within spheres about the atoms, which would miss much of it if it is s-like.", "No self-trapped electron was found. From the likeliest starting structure it spread too far to count as localised in both functionals, even when the forces that it exerts on the atoms were artificially increased. So the trapping energy is given as 0. A large polaron, wider than the cell, isn't ruled out."]}, "run_times": {"this_property": ["Our DFT code, r²SCAN single point, 2 runs (7 atoms): 7 s (54 k-points) and 9 s (6×6×6 k-mesh) on 4 vCPUs (AMD EPYC).", "Our DFT code, r²SCAN single point with band energies, 3 runs (7 atoms, 54 k-points): from 7 s (bands at 12 k-points) to 13 s (bands at 62 k-points) on 4 vCPUs (AMD EPYC), summing to 32 s.", "Our DFT code, r²SCAN DFPT Γ-point phonons, permittivity and Born charges with their ground state (7 atoms, 100 k-points, further k-points of its own for the field's response): 26 s on 16 vCPUs (AMD EPYC)."]}}